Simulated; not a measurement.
{"formula": "SrLa3Ru", "space_group": "Pm-3m", "property": "plasma frequency and Fermi velocity", "method": {"name": "r²SCAN", "program": "The DFT code and BoltzTraP2 26.3.1", "known_error": "In our tests on 28 metals, its plasma frequencies missed the measured ones by 13% in the median and were mostly too high, most of all in the magnets Fe and FeSn, at 1.7 and 2.6 times the measured."}, "notes": ["BoltzTraP2 interpolated the bands from 140 irreducible k-points. The sums over the Fermi surface are at 300 K, without spin–orbit coupling. The plasma frequency is Drude's, unscreened. All electrons are taken to have one mean free path λ, which isn't calculated. Correlations that make electrons heavier are left out."], "caution": "The crystal's structure or ground state is in some doubt; see the notes after the results.", "structure": {"cell": {"a": 5.716}, "sites": [["Sr", "1a", 0, 0, 0], ["La", "3c", 0, 0.5, 0.5], ["Ru", "1b", 0.5, 0.5, 0.5]], "relaxed_in": "r²SCAN", "starting_structure": "a calculated one from the Open Quantum Materials Database"}, "values": {"plasma_frequency_eV": 2.88, "rms_fermi_velocity_1e5_m_per_s": 3.91, "resistivity_times_mean_free_path_1e-16_ohm_m2": 24.7}, "ground_state": {"method": "r²SCAN", "program": "dft", "energy_above_hull_meV_per_atom": 65, "magnetic_order": "none"}, "notes_on_the_results": {"notes": ["On their own k-mesh, these sums have 0.78 states per eV and atom at the Fermi level.", "The remaining notes are on the crystal's structure and ground state.", "Another structure of this formula, one from Alexandria in space group Cmmm, lies 11 meV per atom below the crystal."]}, "run_times": {"this_property": ["r²SCAN single point with band energies, 3 runs (5 atoms, 256 k-points): from 12 s (bands at 28 k-points) to 20 s (bands at 140 k-points) on 4 vCPUs (Intel Xeon), summing to 48 s.", "r²SCAN single point with band energies, 2 runs (5 atoms, 256 k-points, bands at 320 k-points): 12 to 14 s each on 16 vCPUs (Intel Xeon).", "BoltzTraP2, band interpolation and Boltzmann transport, 3 runs (5 atoms, 6 bands): from 3 s (28 irreducible k-points) to 4 s (55 irreducible k-points) on 4 vCPUs (AMD EPYC), summing to 10 s.", "Together these used 11 vCPU-minutes."]}}